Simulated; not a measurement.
{"formula": "Hf3Se2", "space_group": "I4/mmm", "property": "optical response and colour of a metal", "method": {"name": "r²SCAN+rVV10", "program": "dft", "known_error": "In our tests on 21 metals, its reflectance near 633 nm missed the measured one by 4 percentage points in the median, but by 19 to 28 in copper, TiN and AuAl₂, and in an earlier test by 38 in VN."}, "notes": ["The spectrum is that of independent particles, without local fields or spin–orbit coupling. The free electrons' damping isn't calculated, but taken as 0.1 eV. The transitions between bands are smeared by 0.1 eV, and their lifetimes, which would smooth peaks and dips, are left out.", "A reflectance is a flat surface's at normal incidence, and the colour is that of its mirror reflection in daylight. They and ε are means over polarisations. The film is free-standing and has that mean ε, and the sunlight is AM1.5G. The sphere is far smaller than the wavelength, and a value for a range is a mean over photon energy.", "Local fields would change ε most for light polarised perpendicular to its layers.", "The lowest plasmon is taken as the first energy at which ε₁ rises through zero with an ε₂ under 2, or under 5 if that zero is sharp. The strongest peak of energy loss can lie far higher. Over 8 eV ε₁ often grazes zero, so the plasmon can be many eV wide, and another zero could have counted. Its energy hasn't been tested against measurement."], "structure": {"cell": {"a": 3.542, "c": 16.819}, "sites": [["Hf", "2a", 0, 0, 0], ["Hf", "4e", 0, 0, 0.393], ["Se", "4e", 0, 0, 0.1692]], "relaxed_in": "r²SCAN+rVV10", "starting_structure": "a calculated one from the Alexandria database"}, "values": {"unscreened_plasma_energy_of_free_electrons_eV": 3.62, "least_unscreened_plasma_energy_over_polarisations_eV": 1.4, "polarisation_of_plasmon_and_onset": "across c", "lowest_plasmon_eV": 20.01, "interband_onset_eV": null, "reflectance_percent": {"450 nm": 35, "550 nm": 35, "633 nm": 41, "650 nm": 41}, "permittivity_at_633_nm": {"ε1": 5.3, "ε2": 11}, "interband_ε2": {"0.5 eV": 11, "0.75 eV": 4.9, "1 eV": 5.8, "1.25 eV": 14, "1.5 eV": 13, "2 eV": 10, "3 eV": 8.8, "5 eV": 10}, "colour_CIELAB": {"L*": 67, "a*": 5, "b*": 2, "C*": 5}, "sunlight_absorbed_by_an_opaque_piece_percent": 59, "daylight_through_a_10_nm_film_percent": 45, "width_of_hyperbolic_range_eV": 0.09, "absorption_of_a_small_sphere_in_water_um2_per_um3": {"400 to 700 nm": 13, "700 to 1350 nm": 6.2}, "mean_interband_ε2_from_800_to_2500_nm": 9.3}, "ground_state": {"method": "r²SCAN+rVV10", "program": "dft", "energy_above_hull_meV_per_atom": 39, "magnetic_order": "none"}, "notes_on_the_results": {"notes": ["The free electrons' plasma energy is 3.62 eV (4.3 across c and 1.4 along c). The plasmon is given for light polarised across c, where the crystal conducts best. That polarisation's ε₁ first rises through zero at 0.93 eV, but with an ε₂ of 7.3 that is too damped to count as a plasmon. The lowest zero that is sharp, or has little loss, is the plasmon at 20.01 eV.", "Up to 8 eV, the mean ε₂ of the transitions between bands has 5 peaks, of which the lowest in energy and the most prominent are 12 at 0.4 eV, 17 at 1.4 eV, 14 at 4.1 eV and 13 at 5.7 eV. For light polarised across c, the ε₂ of the transitions between bands is already over 1 at 0.3 eV, the lowest energy that is looked at, so no onset is given. A clear window, in which it stays under 1 just above the plasmon, is looked for only where the plasmon lies under 5 eV.", "At 633 nm, by axis, ε is 2.1 + 14i across c and 12 + 4.8i along c. Depending on the polarisation, it reflects 46% across c and 32% along c, a contrast of 13 points by the unrounded values.", "Between 0.5 and 5 eV, a small sphere of it in water absorbs with its most prominent peak at 0.88 eV, where its cross-section for each volume is 9.8 μm² per μm³ and ε is −3.1 + 7.0i for the polarisation that absorbs most. By 5 eV that cross-section has risen further, to 34. The sphere's plasmon needs ε₁ near −3.5 and a small ε₂.", "From 0.3 eV, the lowest energy that is looked at, to 0.39 eV the crystal is hyperbolic: ε₁ is negative for one polarisation and positive for another, and in both larger in size than ε₂. The loss matters least at 0.32 eV, where ε is −147 + 61i across c and 16 + 12i along c. Its upper end is set by the positive ε₁, and just beyond it ε is 20 + 21i along c."]}, "run_times": {"this_property": ["r²SCAN+rVV10 single point with independent-particle optics (5 atoms, 576 k-points, 46 empty bands): 7.8 min on 4 vCPUs (AMD EPYC)."]}}